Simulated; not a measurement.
{"formula": "Cs3TiF7", "space_group": "P4/mbm", "property": "band gap under pressure", "method": {"name": "r²SCAN, from cells of slightly less and more volume with the shape and atoms relaxed, at 0 K", "program": "dft", "known_error": "In our tests of r²SCAN on nine mostly stiff crystals without moments, the gap's dE/d ln V was on average 1.0 eV from the measured one and its dE/dP 7 meV per GPa, though a soft crystal's error per GPa can be many times that."}, "notes": ["The remaining notes are on the crystal's structure and ground state.", "The gap of a halide in r²SCAN is typically 25 to 35% too narrow, by our tests."], "caution": "Some of these results are doubtful; see the notes after them.", "structure": {"cell": {"a": 8.41, "c": 6.311}, "sites": [["Cs", "2a", 0, 0, 0], ["Cs", "4h", 0.191, 0.691, 0.5], ["Ti", "2d", 0, 0.5, 0], ["F", "2b", 0, 0, 0.5], ["F", "4g", 0.1573, 0.6573, 0], ["F", "8k", 0.3898, 0.8898, 0.2123]], "relaxed_in": "r²SCAN", "starting_structure": "a measured one from the Crystallography Open Database"}, "values": {"gap_slope_with_pressure_meV_per_GPa": -33.0, "gap_slope_with_log_volume_eV": 0.83, "least_direct_gap_slope_with_log_volume_eV": 0.83, "hydrostatic_bulk_modulus_GPa": 25.2}, "ground_state": {"method": "r²SCAN", "program": "dft", "energy_above_hull_meV_per_atom": 0, "band_gap_eV": 3.61, "magnetic_order": "none"}, "notes_on_the_results": {"notes": ["With 2% less and more volume (steps of 0.02 in ln V), and the shape and atoms relaxed, the pressure changes by +0.54 and −0.47 GPa, which is a bulk modulus of 25.2 GPa. Each 1% of volume changes a by 0.42% and c by 0.16%.", "The r²SCAN gap changes by −16 meV when squeezed and by +18 meV when stretched, so dE/d ln V is 0.83 eV and dE/dP is −33.0 meV per GPa.", "The gap stays direct, so the least direct gap has nearly the same slope.", "A slope of under 1 eV in the volume is within the method's error, so even its sign is unsure."]}, "run_times": {"this_property": ["r²SCAN relaxation in a fixed cell, 5 runs (22 atoms, 96 k-points): from 12 s (1 step) to 18 s (4 steps) on 16 vCPUs (AMD EPYC), summing to 72 s.", "r²SCAN single point with band energies, 3 runs (22 atoms, 24 k-points, bands at 30 k-points): 9 to 11 s each on 16 vCPUs (AMD EPYC), summing to 31 s.", "Together these used 27 vCPU-minutes."]}}